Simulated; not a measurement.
{"formula": "Hf3Zr3CuSb2", "space_group": "P-62m", "property": "Mössbauer parameters", "of": {"nucleus": "121Sb"}, "method": {"name": "r²SCAN", "program": "dft", "known_error": "In our tests its isomer shifts missed 16 measured ones by 0.5 mm/s on average, and its quadrupole couplings missed 83 measured ones of various elements, three of them Sb's, by 10% in the median."}, "notes": ["The parameters are for atoms at rest. Velocities are for the γ ray of 37.13 keV. The coupling is eQVzz, for the ground level's tabulated quadrupole moment Q of −543 mb (Stone, IAEA, INDC(NDS)-0833, 2021).", "The isomer shift is against InSb, from the density at the nucleus by a straight line that is fitted to the measured shifts of 16 sites. In our tests that line put InSb itself at +0.47 mm/s, and not at zero. How well it ranks similar crystals hasn't been tested.", "Spin–orbit coupling is left out, which can move the gradients at and beside Hf and Sb. In our tests it moved some heavy elements' by next to nothing, and Bi's in Bi₂Se₃ by over half."], "values": {"sites": {"Sb": {"isomer_shift_mm_per_s": 2.26, "quadrupole_coupling_mm_per_s": -0.48, "Vzz_1e21_V_per_m2": 1.1, "asymmetry": 0, "Vzz_axis": "along c"}}}, "structure": {"cell": {"a": 7.658, "c": 3.752}, "sites": [["Hf", "3f", 0.2391, 0, 0], ["Zr", "3g", 0.5974, 0, 0.5], ["Cu", "1b", 0, 0, 0.5], ["Sb", "2c", "1/3", "2/3", 0]], "relaxed_in": "r²SCAN", "starting_structure": "a calculated one from the Open Quantum Materials Database"}, "ground_state": {"method": "r²SCAN", "program": "dft", "energy_above_hull_meV_per_atom": 0, "magnetic_order": "none"}, "notes_on_the_results": {"notes": ["By Löwdin's projections, Sb's valence shell holds 1.45 s and 3.74 p electrons, of which the p orbital along the axis of Vzz holds 1.22 electrons, and the two across it 1.26 each on average. These counts move charge from anions to cations, so they compare only between sites with like neighbours, and to about 0.03 electron. In our tests an imbalance of under 0.2 electron followed the gradient poorly. In a few test crystals an s electron was worth about −19 mm/s of shift, and a p electron +1."]}, "run_times": {"this_property": ["r²SCAN single point with electric field gradients (9 atoms, 2,662 k-points): 30 s on 16 vCPUs (AMD EPYC).", "r²SCAN single point with electric field gradients (9 atoms, 1,377 k-points): 70 s on 4 vCPUs (AMD EPYC).", "r²SCAN single point (9 atoms, 637 k-points): 45 s on 4 vCPUs (AMD EPYC).", "Together these used 16 vCPU-minutes."]}}